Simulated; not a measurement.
{"formula": "Ba2SrTeO6", "space_group": "R-3", "property": "point defect", "of": {"defect": "La on Sr's site"}, "method": {"name": "r²SCAN supercell at one k-point, searched from several starting structures in PBEsol, corrected for its size, and set against HSE06's band edges", "program": "VASP 6.6.1, with our DFT code for the band edges and the permittivity, and pydefect 0.10.1 for the correction", "known_error": "Twenty donors' levels were 0.15 eV from measured ones on average, but the seven deeper than 0.1 eV were 0.4 off and the worst 1.4; formation energies were 0.5 eV off for Schottky and Frenkel pairs, nearly all in halides, and a like calculation of neutral oxygen vacancies was 0.8 eV off."}, "notes": ["Charges from +1 to −1 were calculated, in a supercell of 60 atoms whose images lie 10.4 Å apart. There, at one mean-value k-point, away from Γ, VASP relaxed ten defect structures with PBEsol, and then, with r²SCAN, the best at each charge that the defect held. A relaxation stops, often at its first step in the second functional, once it is predicted to gain under 4 meV more in the first or 8 meV in the second, and that gain is counted. One that runs out of steps may have up to 50 meV left. The size correction (after Kumagai and Oba) uses a static permittivity of 15.0 to 19.5 by axis.", "Where La has a partly filled d or f shell, its levels are less sure, since r²SCAN misplaces such a shell.", "The remaining notes are on the crystal's structure and ground state.", "The gap in r²SCAN is typically 20 to 30% too narrow, by our tests."], "caution": "Some of these results are doubtful; see the notes after them.", "values": {"host_band_gap_eV": 5.28, "stable_charges": null, "transition_levels": [{"charges": "+1/0", "above_valence_band_eV": null, "below_conduction_band_eV": null}, {"charges": "0/-1", "above_valence_band_eV": null, "below_conduction_band_eV": null}], "formation_energy_with_fermi_level_at_valence_band_top_eV": {"+1": -3.06, "0": null, "-1": 5.76}, "formation_energy_with_fermi_level_in_mid_gap_eV": -0.42, "growth_for_these_energies": {"favours_the_defect": "most", "chemical_potentials_from_elements_at_0_K_eV": {"La": -5.92, "Sr": -4.43}, "in_equilibrium_with": ["solid Ba₃TeO₆ (structure by analogy)", "solid BaTe from the Materials Project", "solid La₂O₃ from the Materials Project", "solid BaLa₂TeO₇ (structure by analogy)"]}, "unpaired_electrons": {"+1": 0, "0": 1, "-1": 0}}, "structure": {"cell": {"a": 6.113, "c": 14.745}, "sites": [["Ba", "6c", 0, 0, 0.2516], ["Sr", "3a", 0, 0, 0], ["Te", "3b", 0, 0, 0.5], ["O", "18f", 0.0399, 0.4721, 0.2422]], "relaxed_in": "r²SCAN", "starting_structure": "a calculated one from the Materials Project"}, "ground_state": {"method": "r²SCAN", "program": "our DFT code", "energy_above_hull_meV_per_atom": 0, "magnetic_order": "none"}, "notes_on_the_results": {"notes": ["Aligned by the mean electrostatic potential, HSE06's valence-band top lies 0.80 eV below r²SCAN's, and its conduction-band bottom 0.24 eV above r²SCAN's, whose gap is 4.24 eV with the supercell's settings. These values leave out spin–orbit coupling, which hardly changes the ground state's gap. Unless it is said below, a deep level stays put while those edges move, so its depth changes by that edge's shift.", "The charges' crossing (+1/−1) lies 4.41 eV above the valence-band top.", "At a charge of +1, it has 6 O at 2.35 Å, where Sr had 6 O at 2.41 Å. At a charge of −1, it has 6 O at 2.13 to 2.40 Å, where Sr had 6 O at 2.41 Å. At a charge of 0 the defect has the localised electron. 27% of its orbital is on one Te, with 63% in all on six O nearby. The Te's 6 bonds to O, of 1.92 to 1.96 Å, lengthen by between 0.06 and 0.21 Å.", "The following capture's numbers are only for information, and aren't settled, since the energy of one of its two charges isn't. At a charge of 0 the defect can capture a hole from the valence-band top, which frees 4.17 eV. The atoms then move, by 2.6 amu^½ Å in mass-weighted distance, and give 1.55 eV to phonons, so the emission peaks at 2.63 eV. Of that relaxation, 0.35 eV is the correction for the cell's size, mostly for the ions' polarisation beyond it. The motion and its forces are only those within the cell. By the forces that set off that motion, the phonons' mean energy is 70 meV, and so the Huang–Rhys factor is 22. That makes the band 0.78 eV wide at half its height in the cold, and 0.83 eV at 300 K. The two states' parabolas cross 1.1 eV up, which is the classical barrier to capture without light. Any error in HSE06's gap passes into these energies.", "At a charge of 0 the electron is loosely trapped. In our tests such ones came out up to 1.1 eV deeper than in HSE06, so that charge's energy and levels aren't settled.", "These numbers aren't settled, and are only for information. The charges that came out stable are +1, 0 and −1. With the Fermi level at the valence-band top, the formation energy came out at 1.11 eV at a charge of 0. A localised carrier's energy is from an orbital of the distorted cell without it, and moves with its band edge from r²SCAN to HSE06. Counted from the valence-band top, the runs put the level (+1/0) at 4.17 eV and the level (0/−1) at 4.65 eV.", "O₂ is taken as no richer than at 1000 K and 1 bar, and all else is at 0 K. With the Fermi level less than 3.06 eV above the valence-band top its energy is below zero, so it would form until it had pushed the Fermi level back.", "Only the nearest neighbours are listed, so longer bonds may be left out. HSE06 often makes so wide a gap too narrow, by a few tenths of an eV or, in the widest, by over 2 eV, so levels may lie further from one edge or both than is given, and one just inside the true gap may be missed. The edges' error also passes into the formation energies of charged states, and of those with a shallow or localised carrier."]}, "run_times": {"this_property": ["Our DFT code, r²SCAN single point (10 atoms, 4×4×4 k-mesh): 6 s on 4 vCPUs (AMD EPYC).", "Our DFT code, HSE06 single point with band energies (10 atoms, 3×3×3 k-mesh, bands at 4 k-points): 30 s on 16 vCPUs (AMD EPYC).", "Our DFT code, r²SCAN single point with band energies (10 atoms, 5×5×5 k-mesh, bands at 4 k-points): 7 s on 4 vCPUs (AMD EPYC).", "Our DFT code, r²SCAN DFPT Γ-point phonons, permittivity and Born charges with their ground state (10 atoms, 4×4×4 k-mesh, further k-points of its own for the field's response): 24 s on 16 vCPUs (AMD EPYC).", "pydefect, finite-size charge corrections, 13 runs: 2 to 3 s each on 4 vCPUs, summing to 32 s.", "Its runs, timed or not, include those on the perfect crystal, and any on an element, but not those behind its hull of competing phases."]}}